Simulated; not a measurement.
{"title": "Later ligand exchange, on amorphous SiO₂ with 4.1 OH per nm²: first Si(OEt)₄ binds at O–H and loses OEt as EtOH; and in this step the grafted group loses OEt as EtOH to another O–H", "sort": "later ligand exchange", "process": "Steps of this sort occur in a precursor's half-cycle of atomic layer deposition. These molecules and this surface are one of many combinations that were calculated for comparison, and need not be a working process.", "equation": "O–H* + O–Si(OEt)₃* → (O)₂Si(OEt)₂* + EtOH", "notation": "A star marks what is bound to the surface. The atoms before a grafted atom count the surface's hydrogens that its ligands have taken, and it may be bonded to more. OEt is ethoxo.", "surface": "amorphous SiO₂ with 4.1 OH per nm², carrying the product of O–H* + Si(OEt)₄ → O–Si(OEt)₃* + EtOH. Its Si atom is bonded to one O of the face's own", "molecules": ["Si(OEt)₄, tetraethoxysilane (TEOS)", "EtOH, ethanol"], "series": [{"series": "on several surfaces: first Si(OEt)₄ binds at X–H and loses OEt as EtOH; and in this step the grafted group loses OEt as EtOH to another X–H", "what_changes": "the surface", "here": "amorphous SiO₂ with 4.1 OH per nm²"}, {"series": "on amorphous SiO₂ with 4.1 OH per nm²: first M(OEt)₄ binds at O–H and loses OEt as EtOH; and in this step the grafted group loses OEt as EtOH to another O–H", "what_changes": "the central atom M", "here": "Si"}, {"series": "on amorphous SiO₂ with 4.1 OH per nm²: first SiL₄ binds at O–H and loses L as HL; and in this step the grafted group loses L as HL to another O–H", "what_changes": "the ligand L", "here": "OEt"}, {"series": "on amorphous SiO₂ with 4.1 OH per nm²: first a precursor of Si binds at O–H and loses OEt as EtOH; and in this step the grafted group loses OEt as EtOH to another O–H", "what_changes": "the rest of the precursor", "here": "Si(OEt)₄"}, {"series": "on amorphous SiO₂ with 4.1 OH per nm²: Si(OEt)₄ loses one OEt after another, the first as it arrives from the gas", "what_changes": "the number of ligands already lost", "here": 1}], "method": {"slab": "The slab was cut from a glass that the learned potential PET-MAD-S 1.6 quenched from the melt, and that r²SCAN+rVV10 relaxed to zero stress. Its lower part is held, and the cut bonds there are capped with H or OH. That potential chose which silanols to condense, and annealed the top, and r²SCAN+rVV10 then chose among several forms. This is one patch of 1.5 nm² of one glass, whose sites differ from each other and from other patches'. It has strained small rings, and hollows about 5 Å deep. The first exchange was kept to silanols with another Si's within 3.2 Å, so that a second is in reach. For this record DFT relaxed all but the 34 held atoms of the slab's 125 (Si₃₀C₆H₂₆O₆₃), in a periodic cell of 12.05 by 12.04 Å at 91° (1.45 nm²) that is 27.5 Å high.", "dft": "Plane-wave PAW DFT in our DFT code, with a cutoff of 540 eV (around which the plane waves fade out), the Γ point alone, Gaussian smearing of 0.01 eV and a dipole correction. Each gas is one molecule in a box, at the same cutoff. Structures were converged on r²SCAN+rVV10's own forces, to 0.03 eV/Å unless a doubt says otherwise, by our optimiser, in which a learned potential only chooses the next point. Each energy is then a single point with a search for lower electronic states, magnetic ones included. The values in HSE06-D3(BJ), rev-vdW-DF2, RPBE and ωB97M-V are such single points on r²SCAN+rVV10's structures, and not those methods' own minima or saddles. RPBE has no dispersion term, so can put a state that dispersion binds, as it does a large adsorbed molecule, far too high.", "search": "Paths were searched with the potential PET-MAD (PET-MAD-S 1.6, learned from r²SCAN without spin), with D3(BJ) added. From 15 choices of reacting atoms it relaxed 327 poses with the bonds half made, tried to climb from 34 of them to saddles, and drove the bonds from 20 other starts, and found 46 paths, repeats included. The choices were of these sorts: at an OH bonded to one Si, with that group's own hydrogen; at an OH bonded to one Si, whose proton is passed on by an OH bonded to one Si. A second learned potential made 189 further searches for saddles. 8 of the lowest paths were then tried in DFT. The record gives one that runs downhill from the gas if there is one, and otherwise the lowest, preferring those without side reactions. Each saddle has a negative curvature in DFT, and was followed down on both sides. A lower path, or another reaction altogether, may exist.", "clusters": "A value “on a cluster” is the slab's in ωB97M-V, plus the named method's less ωB97M-V's on C2H16O6Si3, which is cut from each structure around the reacting atoms, with H on its 9 cut bonds. A gas is its own cluster. Those runs are our DFT code's, all-electron and scalar-relativistic, with the functionals in x2c-TZVPPall with added diffuse functions, and with no counterpoise correction. CCSD(T) is on restricted Hartree–Fock orbitals, with a frozen core and frozen natural orbitals, in x2c-TZVPPall, and MP2 adds the step to x2c-QZVPPall with diffuse functions, without extrapolating. Whatever the cluster leaves out, such as most of a molecule's binding by dispersion, stays the hybrid's. As a test of the cut, the change from r²SCAN+rVV10 to ωB97M-V in the barrier differs by 0.01 eV between cluster and slab, or 1% of that value.", "zero_point_terms": "They are harmonic, from the vibrations of 18 atoms at and around the reacting bonds, with all the others held. Each is for r²SCAN+rVV10's own states, and needn't suit a method whose value is between others.", "warnings": "The optimiser's points go through the program's interface for dynamics, which can warn of a trajectory's energy whenever the search jumps to an unrelated structure. A real change of electronic state at a given structure shows against its single point, and is then listed as a doubt."}, "known_errors": ["This sort of step missed our check against measurements. Against 4 measured apparent activation energies, of silanes with silica's OH and of water with Al–CH₃, with zero-point terms added, r²SCAN+rVV10 was off by 0.27 eV on average (31% of their mean size), and too low in 2. On the same structures the error was 0.26 eV (30%) in HSE06-D3(BJ), 0.28 eV (33%) in rev-vdW-DF2, 0.48 eV (56%) in RPBE. Of 5 differences over 0.3 eV between those cases, r²SCAN+rVV10 had the right sign in 3, and was off by 0.45 eV (55%) on average. One reference was measured in supercritical CO₂, and one is our slope through two measured rates. No barrier of a metal precursor, or on a nitride, was checked. As a rough test of energies, one molecule's ligand exchanges in r²SCAN+rVV10 released this share of a whole cycle's measured heat, which includes the film's condensation: 72% for Al₂O₃.", "In 97 random steps of this kind, searched with one potential, a second search with twice the tries found a path more than 0.1 eV lower, or one with no barrier, in 16, where barriers averaged 0.9 eV. Three slower ones hadn't ended, and neither search can find a mechanism that wasn't among its routes.", "On our structures, mostly of non-metals, VASP's single points repeated 133 of r²SCAN+rVV10's barriers to 0.008 eV on average (1% of their mean size), and 159 reaction energies to 0.012 eV (1%). A finer k-mesh moved such values by under 0.01 eV on average (under 1%), and by 0.17 eV at most.", "Energies are electronic ones, extrapolated to no smearing, with no zero-point, thermal or entropy terms and no spin–orbit coupling. They hold for this slab and coverage, and the slab's size wasn't varied for this case."], "reacting_bonds": {"site_and_mechanism": "at an OH bonded to one Si, whose proton is passed on by an OH bonded to one Si", "bonds_to_form": ["H99–O104", "Si101–O96", "H97–O98"], "bonds_to_break": ["O98–H99", "Si101–O104", "O96–H97"]}, "outcome": "Two saddles were found on the path.", "values": [{"quantity": "barrier", "definition": "The energy of saddle 1 less that of the surface before the step. It's the path's largest rise from a minimum to a later saddle. The path itself starts 0.23 eV above the latter, and no barrier between those two was calculated.", "eV": {"r²SCAN+rVV10": 1.2, "CCSD(T) on a cluster": 1.41, "HSE06-D3(BJ)": 1.32, "rev-vdW-DF2": 1.18, "RPBE": 1.57, "ωB97M-V": 1.38}, "agreement": "The slab's 4 methods with dispersion span 0.20 eV, or 17% of r²SCAN+rVV10's value.", "zero_point_term_to_add_eV": {"r²SCAN+rVV10": -0.13}}, {"quantity": "reverse barrier", "definition": "The energy of saddle 1 less that of the path's end. It's the largest such rise on the way back from the path's end.", "eV": {"r²SCAN+rVV10": 0.64, "CCSD(T) on a cluster": 0.9, "HSE06-D3(BJ)": 0.67, "rev-vdW-DF2": 0.57, "RPBE": 0.79, "ωB97M-V": 0.88}, "agreement": "The slab's 4 methods with dispersion span 0.31 eV, or 48% of r²SCAN+rVV10's value.", "zero_point_term_to_add_eV": {"r²SCAN+rVV10": -0.14}}, {"quantity": "reaction energy", "definition": "The energy of the products apart less that of the surface before the step. It's negative where the step releases energy. The surface after was relaxed from this path's end, and may not be in its lowest form.", "eV": {"r²SCAN+rVV10": 1.03, "CCSD(T) on a cluster": 0.96, "HSE06-D3(BJ)": 1.06, "rev-vdW-DF2": 1.0, "RPBE": 0.66, "ωB97M-V": 0.97}, "agreement": "The slab's 4 methods with dispersion agree on the sign, and span 0.09 eV, or 9% of r²SCAN+rVV10's value. RPBE, without dispersion, has the same sign as r²SCAN+rVV10.", "zero_point_term_to_add_eV": {"r²SCAN+rVV10": -0.05}}, {"quantity": "reaction energy to the lowest product found", "definition": "The same equation's energy, to the lowest product of a separate search over sites and conformers, which a learned potential proposed and DFT relaxed. No path to that product was calculated. This case's series take this value. Its route or site, before it relaxed: at an OH bonded to one Si, whose proton is passed on by an OH bonded to one Si. In it O96 is bonded to Si72 and Si101; H97 is bonded to O98; O98 is bonded to H97 and Si74; Si101 is bonded to O120, O112, O100 and O96.", "eV": {"r²SCAN+rVV10": 0.77, "HSE06-D3(BJ)": 0.79, "rev-vdW-DF2": 0.74, "RPBE": 0.18, "ωB97M-V": 0.73}, "agreement": "The slab's 4 methods with dispersion agree on the sign, and span 0.06 eV, or 8% of r²SCAN+rVV10's value. RPBE, without dispersion, has the same sign as r²SCAN+rVV10."}, {"quantity": "reaction energy before anything leaves", "definition": "The energy of the path's end less that of the surface before the step.", "eV": {"r²SCAN+rVV10": 0.56, "CCSD(T) on a cluster": 0.51, "HSE06-D3(BJ)": 0.65, "rev-vdW-DF2": 0.61, "RPBE": 0.79, "ωB97M-V": 0.5}, "agreement": "The slab's 4 methods with dispersion agree on the sign, and span 0.15 eV, or 27% of r²SCAN+rVV10's value. RPBE, without dispersion, has the same sign as r²SCAN+rVV10.", "zero_point_term_to_add_eV": {"r²SCAN+rVV10": 0.01}}, {"quantity": "desorption energy of what leaves", "definition": "The energy of the products apart less that of the path's end. It includes the surface's relaxation afterwards, and no barrier to it was searched for.", "eV": {"r²SCAN+rVV10": 0.47, "CCSD(T) on a cluster": 0.45, "HSE06-D3(BJ)": 0.41, "rev-vdW-DF2": 0.39, "RPBE": -0.13, "ωB97M-V": 0.47}, "agreement": "The slab's 4 methods with dispersion agree on the sign, and span 0.08 eV, or 17% of r²SCAN+rVV10's value. RPBE, without dispersion, has the opposite sign to r²SCAN+rVV10.", "zero_point_term_to_add_eV": {"r²SCAN+rVV10": -0.06}}], "rate_constants": {"about": "log₁₀ of rates in s⁻¹ over one saddle at one site, by harmonic transition-state theory. Each takes its method's energies, and r²SCAN+rVV10's quantum vibrations of the atoms that the zero-point terms cover, with those under 50 cm⁻¹ raised to that. The spread is that of the methods with dispersion. It isn't the whole error, since tunnelling, other paths, anharmonic motion and the other atoms' entropy are left out. None is given where a barrier is too low for the theory, or from a molecule that the method binds by under 3kT. They haven't been checked against measurements, and aren't rates of growth or etching.", "tables": [{"of": "From the surface before the step over saddle 1.", "rates": [{"celsius": 100, "log10_per_second": {"r²SCAN+rVV10": -2.4, "CCSD(T) on a cluster": -5.3, "HSE06-D3(BJ)": -4.0, "rev-vdW-DF2": -2.2, "RPBE": -7.5, "ωB97M-V": -4.8}, "spread_in_decades": 3.1}, {"celsius": 200, "log10_per_second": {"r²SCAN+rVV10": 0.6, "CCSD(T) on a cluster": -1.7, "HSE06-D3(BJ)": -0.7, "rev-vdW-DF2": 0.7, "RPBE": -3.4, "ωB97M-V": -1.3}, "spread_in_decades": 2.4}, {"celsius": 300, "log10_per_second": {"r²SCAN+rVV10": 2.5, "CCSD(T) on a cluster": 0.6, "HSE06-D3(BJ)": 1.4, "rev-vdW-DF2": 2.6, "RPBE": -0.8, "ωB97M-V": 0.9}, "spread_in_decades": 2.0}, {"celsius": 400, "log10_per_second": {"r²SCAN+rVV10": 3.8, "CCSD(T) on a cluster": 2.3, "HSE06-D3(BJ)": 3.0, "rev-vdW-DF2": 4.0, "RPBE": 1.0, "ωB97M-V": 2.5}, "spread_in_decades": 1.7}]}, {"of": "Backwards from the path's end over saddle 1. The molecule can desorb instead, so this doesn't rank gases by how readily they react.", "rates": [{"celsius": 100, "log10_per_second": {"r²SCAN+rVV10": 4.9, "CCSD(T) on a cluster": 1.3, "HSE06-D3(BJ)": 4.4, "rev-vdW-DF2": 5.8, "RPBE": null, "ωB97M-V": 1.6}, "spread_in_decades": 4.5}, {"celsius": 200, "log10_per_second": {"r²SCAN+rVV10": 6.2, "CCSD(T) on a cluster": 3.4, "HSE06-D3(BJ)": 5.9, "rev-vdW-DF2": 6.9, "RPBE": null, "ωB97M-V": 3.6}, "spread_in_decades": 3.5}, {"celsius": 300, "log10_per_second": {"r²SCAN+rVV10": 7.0, "CCSD(T) on a cluster": 4.7, "HSE06-D3(BJ)": 6.8, "rev-vdW-DF2": 7.7, "RPBE": null, "ωB97M-V": 4.9}, "spread_in_decades": 3.0}, {"celsius": 400, "log10_per_second": {"r²SCAN+rVV10": 7.6, "CCSD(T) on a cluster": 5.7, "HSE06-D3(BJ)": 7.4, "rev-vdW-DF2": 8.2, "RPBE": null, "ωB97M-V": 5.8}, "spread_in_decades": 2.5}]}]}, "states": {"about": "All of these are r²SCAN+rVV10's, unless a key names another method. An atom's number is its place in the cell, and a bonded neighbour is any atom within about 1.3 times the sum of the covalent radii, which at a saddle can be a mere contact. Energies count from the surface before the step, with any arriving gas far away. An imaginary wavenumber is from DFT's curvature along a direction that the optimiser's model gave, so its size is a lower limit. Stiff vibrations are the harmonic ones above 1300 cm⁻¹, of the atoms around the reacting bonds alone. A slab's gap and edges are those of the whole thin slab at its k-points, surface states and underside included, so they aren't the material's own. Where a molecule has no bound empty level, its LUMO is a state of its box. The dipole is the whole cell's, and is positive where its positive end is on top.", "in_order": [{"state": "the surface before the step", "is": "a minimum", "energy_eV": 0.0, "lengths_Å": {"H99–O104": 2.97, "Si101–O96": 3.75, "H97–O98": 2.68, "O98–H99": 0.98, "Si101–O104": 1.63, "O96–H97": 0.98}, "bonded_neighbours_Å": {"O96": "H97 0.98, Si72 1.62", "H97": "O96 0.98", "O98": "H99 0.98, Si74 1.60", "H99": "O98 0.98", "Si101": "O100 1.61, O120 1.61, O104 1.63, O112 1.63", "O104": "C103 1.45, Si101 1.63"}, "bader_charges_e": {"O96": -1.49, "H97": 0.66, "O98": -1.49, "H99": 0.65, "Si101": 3.34, "O104": -1.42}, "gap_eV": {"r²SCAN+rVV10": 5.88, "HSE06-D3(BJ)": 6.96}, "band_edges_from_the_vacuum_eV": {"r²SCAN+rVV10": {"highest_filled": -7.25, "lowest_empty": -1.37}, "HSE06-D3(BJ)": {"highest_filled": -8.1, "lowest_empty": -1.15}}, "dipole_e_Å": -0.07}, {"state": "the path's start", "is": "a minimum", "energy_eV": 0.23, "lengths_Å": {"H99–O104": 1.85, "Si101–O96": 3.56, "H97–O98": 1.8, "O98–H99": 0.98, "Si101–O104": 1.65, "O96–H97": 0.97}}, {"state": "saddle 1", "is": "a saddle", "energy_eV": 1.2, "lengths_Å": {"H99–O104": 1.22, "Si101–O96": 1.93, "H97–O98": 1.31, "O98–H99": 1.15, "Si101–O104": 1.76, "O96–H97": 1.13}, "angles_deg": {"O98–H99–O104": 159, "Si101–O104–H99": 121, "O104–Si101–O96": 83, "H97–O96–Si101": 111, "H99–O98–H97": 80, "O96–H97–O98": 164}, "imaginary_wavenumber_per_cm": 624, "bonded_neighbours_Å": {"O96": "H97 1.13, Si72 1.67, Si101 1.93", "H97": "O96 1.13", "O98": "H99 1.15, Si74 1.61", "H99": "O98 1.15, O104 1.22", "Si101": "O120 1.63, O100 1.67, O112 1.68, O104 1.76, O96 1.93", "O104": "H99 1.22, C103 1.44, Si101 1.76"}, "bader_charges_e": {"O96": -1.56, "H97": 0.65, "O98": -1.48, "H99": 0.66, "Si101": 3.33, "O104": -1.35}, "gap_eV": {"r²SCAN+rVV10": 5.34, "HSE06-D3(BJ)": 6.39}, "dipole_e_Å": -0.22}, {"state": "intermediate 1", "is": "a minimum", "energy_eV": 0.56, "lengths_Å": {"H99–O104": 1.0, "Si101–O96": 1.72, "H97–O98": 0.97, "O98–H99": 1.58, "Si101–O104": 1.9, "O96–H97": 2.59}}, {"state": "saddle 2", "is": "a saddle", "energy_eV": 0.83, "lengths_Å": {"H99–O104": 0.97, "Si101–O96": 1.67, "H97–O98": 0.97, "O98–H99": 1.79, "Si101–O104": 2.63, "O96–H97": 2.53}, "angles_deg": {"O98–H99–O104": 148, "Si101–O104–H99": 106, "O104–Si101–O96": 90, "H97–O96–Si101": 111, "H99–O98–H97": 106, "O96–H97–O98": 106}, "imaginary_wavenumber_per_cm": 72, "bonded_neighbours_Å": {"O96": "Si72 1.64, Si101 1.67", "H97": "O98 0.97", "O98": "H97 0.97, Si74 1.62", "H99": "O104 0.97", "Si101": "O120 1.62, O112 1.62, O100 1.65, O96 1.67", "O104": "H99 0.97, C103 1.43"}, "bader_charges_e": {"O96": -1.67, "H97": 0.65, "O98": -1.46, "H99": 0.61, "Si101": 3.33, "O104": -1.18}, "gap_eV": {"r²SCAN+rVV10": 5.1, "HSE06-D3(BJ)": 6.18}, "dipole_e_Å": -0.13}, {"state": "the path's end", "is": "a minimum", "energy_eV": 0.56, "lengths_Å": {"H99–O104": 0.97, "Si101–O96": 1.65, "H97–O98": 0.97, "O98–H99": 2.12, "Si101–O104": 3.64, "O96–H97": 2.54}, "bonded_neighbours_Å": {"O96": "Si72 1.63, Si101 1.65", "H97": "O98 0.97", "O98": "H97 0.97, Si74 1.61", "H99": "O104 0.97", "Si101": "O112 1.60, O120 1.62, O100 1.63, O96 1.65", "O104": "H99 0.97, C103 1.43"}, "bader_charges_e": {"O96": -1.67, "H97": 0.64, "O98": -1.47, "H99": 0.6, "Si101": 3.33, "O104": -1.15}, "gap_eV": {"r²SCAN+rVV10": 5.29, "HSE06-D3(BJ)": 6.38}, "dipole_e_Å": -0.04}, {"state": "the surface after the step", "is": "a minimum", "lengths_Å": {"Si101–O96": 1.64, "H97–O98": 0.97, "O96–H97": 2.5}, "stiff_vibrations_per_cm": [3701], "bonded_neighbours_Å": {"O96": "Si72 1.64, Si101 1.64", "H97": "O98 0.97", "O98": "H97 0.97, Si74 1.60", "Si101": "O112 1.61, O120 1.62, O100 1.62, O96 1.64"}, "bader_charges_e": {"O96": -1.67, "H97": 0.65, "O98": -1.48, "Si101": 3.33}, "gap_eV": {"r²SCAN+rVV10": 6.24, "HSE06-D3(BJ)": 7.35}, "band_edges_from_the_vacuum_eV": {"r²SCAN+rVV10": {"highest_filled": -7.66, "lowest_empty": -1.42}, "HSE06-D3(BJ)": {"highest_filled": -8.57, "lowest_empty": -1.22}}, "dipole_e_Å": -0.1}, {"state": "the leaving gas", "is": "a molecule of C₂H₆O", "lengths_Å": {"H99–O104": 0.96}, "bonded_neighbours_Å": {"H99": "O104 0.96", "O104": "H99 0.96, C103 1.43"}, "bader_charges_e": {"H99": 0.56, "O104": -1.11}, "homo_lumo_gap_eV": {"r²SCAN+rVV10": 6.35, "HSE06-D3(BJ)": 6.97}}]}, "structures": {"about": "Positions in Å of the reacting groups and the atoms that hold them, with the vacuum along +z. The slab is periodic in its plane, so two bonded atoms may be printed a cell apart. The minima and saddles are r²SCAN+rVV10's.", "the path's start": "Si72 8.19 6.51 14.74; Si74 7.48 1.83 14.86; O96 8.24 5.24 15.71; H97 7.59 4.53 15.72; O98 7.50 2.78 16.16; H99 8.38 2.97 16.56; O100 11.21 5.20 15.74; Si101 11.40 4.19 16.98; C102 9.18 1.36 18.48; C103 10.10 2.55 18.54; O104 10.04 3.33 17.31; H105 9.44 0.72 17.64; H106 9.29 0.78 19.40; H107 8.14 1.66 18.39; H108 9.84 3.22 19.37; H109 11.14 2.22 18.70; O112 12.47 3.03 16.58; O120 11.91 4.98 18.29", "saddle 1": "Si72 8.37 6.24 14.71; Si74 7.34 1.92 14.77; O96 8.85 4.84 15.50; H97 8.03 4.08 15.61; O98 7.33 3.02 15.94; H99 8.16 2.98 16.75; O100 11.22 5.54 15.82; Si101 10.30 4.47 16.71; C102 8.67 1.25 18.58; C103 9.44 2.56 18.57; O104 9.20 3.24 17.33; H105 9.00 0.61 17.76; H106 8.84 0.73 19.52; H107 7.60 1.43 18.48; H108 9.13 3.22 19.38; H109 10.51 2.38 18.66; O112 11.43 3.23 16.52; O120 10.21 5.29 18.12", "saddle 2": "Si72 8.55 5.74 14.58; Si74 7.29 1.95 14.79; O96 9.37 4.40 15.06; H97 7.07 3.85 15.97; O98 7.05 2.89 16.09; H99 8.37 2.49 17.23; O100 11.56 5.59 15.80; Si101 10.52 4.40 16.27; C102 8.99 0.92 19.32; C103 9.57 2.21 18.78; O104 9.31 2.35 17.38; H105 9.40 0.07 18.78; H106 9.23 0.81 20.38; H107 7.91 0.90 19.21; H108 9.17 3.08 19.32; H109 10.65 2.23 18.89; O112 11.51 3.11 16.33; O120 9.84 4.93 17.64", "the path's end": "Si72 8.54 5.76 14.50; Si74 7.38 1.87 14.84; O96 9.40 4.42 14.84; H97 7.32 3.73 16.12; O98 7.40 2.77 16.18; H99 8.87 2.05 17.54; O100 11.45 5.63 15.93; Si101 10.45 4.35 16.11; C102 10.81 0.42 19.53; C103 10.09 1.65 19.04; O104 9.42 1.31 17.83; H105 11.53 0.07 18.79; H106 11.35 0.63 20.45; H107 10.10 -0.39 19.73; H108 9.36 2.00 19.78; H109 10.81 2.46 18.86; O112 11.35 3.03 16.16; O120 9.54 4.49 17.44"}, "run_times": ["search for the lowest product with the learned potential PET-MAD and D3(BJ), 2 runs (125 to 134 atoms): 624 to 1,286 s each on 16 vCPUs (AMD EPYC, Intel Xeon).", "first guesses at the step's saddles with the learned potential PET-MAD and D3(BJ), 2 runs (125 to 134 atoms): 653 to 700 s each on 16 vCPUs (AMD EPYC, Intel Xeon).", "relaxations with a learned potential, and not DFT, 2 runs (116 to 125 atoms): 23 to 87 s each on one shared H100.", "checks of the proposed structures with the learned potential PET-MAD and D3(BJ), 3 runs (125 to 134 atoms): 71 to 247 s each on 8 vCPUs (AMD EPYC, Intel Xeon).", "r²SCAN+rVV10 relaxation in our DFT code, with the learned potential PET-MAD choosing the steps, 12 runs (101 to 125 atoms): 30 to 198 s each on 16 vCPUs (AMD EPYC, Intel Xeon).", "r²SCAN+rVV10 single point in our DFT code, with a search for lower electronic states, 17 runs (101 to 125 atoms): 40 to 95 s each on 16 vCPUs (AMD EPYC, Intel Xeon).", "r²SCAN+rVV10 relaxation of a molecule in our DFT code, with the learned potential PET-MAD choosing the steps (33 atoms): 28 s on 16 vCPUs (AMD EPYC).", "r²SCAN+rVV10 single point of a molecule in our DFT code, with a search for lower electronic states (33 atoms): 28 s on 16 vCPUs (AMD EPYC).", "search for the step's paths with the learned potential PET-MAD and D3(BJ) (125 atoms): 14,467 s on 16 vCPUs (AMD EPYC).", "searches for saddles and their ends with a learned potential, and not DFT, 3 runs (125 atoms): 17 to 165 s each on one shared H100.", "turning groups about their bonds, with no energies: 5 s on 4 vCPUs (AMD EPYC).", "r²SCAN+rVV10 search for saddles and their ends in our DFT code, with the learned potential PET-MAD choosing the steps (125 atoms): 1,337 s on 16 vCPUs (AMD EPYC).", "r²SCAN+rVV10 relaxation of a molecule in our DFT code, with the learned potential PET-MAD choosing the steps, 2 runs (9 atoms): 18 to 27 s each on 8 vCPUs (AMD EPYC).", "r²SCAN+rVV10 single point of a molecule in our DFT code, with a search for lower electronic states, 2 runs (9 atoms): 29 s each on 8 vCPUs (AMD EPYC).", "rev-vdW-DF2 single point in our DFT code, with a search for lower electronic states, 2 runs (116 to 125 atoms): 48 to 51 s each on 16 vCPUs (AMD EPYC).", "RPBE single point in our DFT code, with a search for lower electronic states, 2 runs (116 to 125 atoms): 36 to 38 s each on 16 vCPUs (AMD EPYC).", "HSE06-D3(BJ) single point in our DFT code, with a search for lower electronic states, 2 runs (116 to 125 atoms): 20 to 23 s each on one H200.", "ωB97M-V single point in our DFT code, with a search for lower electronic states, 2 runs (116 to 125 atoms): 24 to 28 s each on one H200.", "rev-vdW-DF2 single point of a molecule in our DFT code, with a search for lower electronic states (9 atoms): 56 s on 8 vCPUs (Intel Xeon).", "RPBE single point of a molecule in our DFT code, with a search for lower electronic states (9 atoms): 9 s on 8 vCPUs (Intel Xeon).", "HSE06-D3(BJ) single point of a molecule in our DFT code, with a search for lower electronic states (9 atoms): 76 s on 8 vCPUs (Intel Xeon).", "ωB97M-V single point of a molecule in our DFT code, with a search for lower electronic states (9 atoms): 153 s on 8 vCPUs (Intel Xeon).", "rev-vdW-DF2 single points on 4 structures in our DFT code, with a search for lower electronic states (125 atoms): 232 s on 16 vCPUs (AMD EPYC).", "RPBE single points on 4 structures in our DFT code, with a search for lower electronic states (125 atoms): 161 s on 16 vCPUs (AMD EPYC).", "HSE06-D3(BJ) single points on 4 structures in our DFT code, with a search for lower electronic states (125 atoms): 45 s on one H200.", "ωB97M-V single points on 4 structures in our DFT code, with a search for lower electronic states (125 atoms): 96 s on one H200.", "r²SCAN+rVV10 force constants by finite differences in our DFT code, 5 runs (116 to 125 atoms): 642 to 1,163 s each on 16 vCPUs (AMD EPYC).", "r²SCAN+rVV10 force constants by finite differences in our DFT code (9 atoms): 463 s on 8 vCPUs (Intel Xeon).", "single points of a molecule or a capped cluster in HSE06-D3(BJ), ωB97M-V, r²SCAN+rVV10, in a triple-zeta basis, in our DFT code, 6 runs (9 to 27 atoms): 10 to 40 s each on 8 vCPUs (Intel Xeon).", "CCSD(T) of a molecule or a capped cluster in a triple-zeta basis, with MP2 in a quadruple-zeta one, in our DFT code, 4 runs (27 atoms): 148 to 176 s each on 32 vCPUs (AMD EPYC, Intel Xeon).", "CCSD(T) of a molecule or a capped cluster in a triple-zeta basis, with MP2 in a quadruple-zeta one, in our DFT code (18 atoms): 70 s on 16 vCPUs (AMD EPYC).", "CCSD(T) of a molecule or a capped cluster in a triple-zeta basis, with MP2 in a quadruple-zeta one, in our DFT code (9 atoms): 26 s on 8 vCPUs (Intel Xeon)."]}